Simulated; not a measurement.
{"formula": "Hf2NbGa", "space_group": "P4/mmm", "property": "relaxed structure and formation energy", "method": {"name": "r²SCAN", "program": "dft", "known_error": "On alloys and other crystals with few anions or none in our tests, it missed measured formation enthalpies by 0.05 eV per atom and volumes by 1.5% on average. Its competing phases and elements may have used any of our builds. Put on one zero, their energies agreed within 0.13 meV per atom in nine of ten, but about one magnetic run in fifty ended in another state."}, "notes": ["A learned potential took the relaxation's first steps, and DFT finished it. No distortion of lower symmetry was looked for, except any that an order of spins or orbitals brings, so the crystal may be unstable against one.", "The values with spin–orbit coupling rest on a further run, with no atom moved. All the others leave it out.", "The hull is built from a list of measured and predicted phases of these elements, in the same method. Most of those were relaxed by a learned potential and then loosely by DFT, which in a few left the potential's cell as it was.", "In our tests the cohesive energies of 22 transition metals missed by 0.4 eV per atom on average, and a compound carries its elements' errors in proportion.", "The states at the Fermi level are averaged over about 0.1 eV.", "The formation energy is relative to hcp Hf, bcc Nb and α-Ga.", "Our list of phases has no other structure of this formula, so none was compared."], "values": {"formation_energy_eV_per_atom": -0.265, "energy_above_hull_meV_per_atom": 92, "cohesive_energy_eV_per_atom": 5.76, "band_gap_eV": 0.0, "states_at_fermi_level_per_eV_per_atom": 0.94, "unenhanced_sommerfeld_coefficient_mJ_per_K2_per_mol_of_atoms": 2.23, "density_g_per_cm3": 11.28, "volume_Å3_per_atom": 19.12, "magnetic_order": "none", "formation_energy_with_spin_orbit_eV_per_atom": -0.269, "band_gap_with_spin_orbit_eV": 0.0, "states_at_fermi_level_with_spin_orbit_per_eV_per_atom": 0.92, "dimensions_of_bonding": 3, "is_polar": false, "nearest_neighbours_Å": {"Hf–Ga": 2.92, "Hf–Nb": 2.92}, "neighbours": {"Hf": "4 Ga at 2.92 Å, 4 Nb at 2.92 Å and 6 Hf (1 at 3.19, 1 at 3.21 and 4 at 3.46 Å)", "Nb": "8 Hf at 2.92 Å, 2 Ga at 3.20 Å and 4 Nb at 3.46 Å", "Ga": "8 Hf at 2.92 Å and 2 Nb at 3.20 Å"}, "shortest_distances_of_other_pairs_Å": {"Ga–Ga": 3.46}, "lowest_mixture_of_other_formulas": [{"formula": "Hf3Nb2Ga3", "space_group": "P6_3/mcm", "share_of_atoms": 0.667, "formation_energy_eV_per_atom": -0.536, "structure_is_from": "the Materials Project"}, {"formula": "Hf", "share_of_atoms": 0.25}, {"formula": "Nb", "share_of_atoms": 0.083}], "energy_above_that_mixture_meV_per_atom": 92}, "structure": {"cell": {"a": 3.458, "c": 6.396}, "sites": [["Hf", "2g", 0, 0, 0.2506], ["Nb", "1c", 0.5, 0.5, 0], ["Ga", "1d", 0.5, 0.5, 0.5]], "relaxed_in": "r²SCAN", "before_relaxation": {"source": "a calculated one from the Alexandria database", "space_group": "P4/mmm", "cell": {"a": 3.463, "c": 6.472}, "sites": [["Hf", "2g", 0, 0, 0.2502], ["Nb", "1c", 0.5, 0.5, 0], ["Ga", "1d", 0.5, 0.5, 0.5]]}}, "notes_on_the_results": {"notes": ["No lower state came from starting with parallel or opposed spins."]}, "run_times": {"relaxation_and_ground_state": ["The learned potential PET-MAD, first guess at the structure, which DFT may not use (4 atoms): 10 s on 4 vCPUs (AMD EPYC).", "r²SCAN single point, 16 runs: from 6 s (4 atoms, 400 k-points, light settings) to 20 s (8 atoms, 250 k-points, spin-polarised, light settings) on 4 vCPUs (AMD EPYC), summing to 2.6 min.", "r²SCAN relaxation (4 atoms, 486 k-points, 5 steps): 12 s on 4 vCPUs (AMD EPYC).", "r²SCAN relaxation (4 atoms, 2,744 k-points, 5 steps): 12 s on 16 vCPUs (AMD EPYC).", "r²SCAN single point with band energies (4 atoms, 576 k-points, bands at 270 k-points): 13 s on 4 vCPUs (AMD EPYC).", "r²SCAN single point with density of states (4 atoms, 1,728 k-points): 13 s on 4 vCPUs (AMD EPYC).", "r²SCAN+SOC single point with density of states (4 atoms, 1,728 k-points): 17 s on 16 vCPUs (AMD EPYC).", "Together these used 21 vCPU-minutes."]}}